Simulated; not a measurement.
{"formula": "La3Pt8Bi", "space_group": "R3m", "property": "orbital make-up of the electronic states", "method": {"name": "r²SCAN, with Löwdin's projections of the states", "program": "our DFT code", "known_error": "In our tests on 61 crystals, our DFT code and VASP agreed within 0.05 eV on a centre and 1 point on a share nine times in ten, but another choice of orbitals often changes a share by 10 to 60% of itself, and typically moves a centre by 0.1 eV, or by 0.3 for an early metal's d and 0.7 for a metal's p."}, "notes": ["Our DFT code projects the states on free atoms' orbitals, made orthogonal by Löwdin's method, and our own script averages over energy, so counts and shares are approximate.", "A shell's centre is the mean energy of the middle 80% of its filled states, over all its element's atoms, and its marks are the means around their 10% and 90% points. Its count includes its share of the bonds, so a formally empty shell has one too.", "Energies are from the Fermi level, and states are counted down to −12 eV, or −17 for La 5d, Bi 6s and Bi 6p. A shell may have gaps between its marks, so its centre is a mean and needn't be a level. Weight in a distant band can pull a mark far out, and the centre too.", "Densities of states are of both spins, and are converged to about 5%, except beside narrow peaks and in dips. Those at the Fermi level are averaged over about 0.1 eV, so beside a steep edge they take in its tail.", "The rest of the states lies in shells that aren't named, such as most elements' outer s, or in no orbital, as between the atoms. Most metals' empty p shells aren't projected on, so their neighbours' counts and shares take in part of that weight.", "The d shell of La is wide enough to take in part of the neighbours' states, so its weight in the filled states and at the Fermi level can be too high.", "The f shell of La is empty in the free atom, so its count is mixed in from other states, and its weight in the filled states and at the Fermi level depends much on the projection.", "These states are calculated without spin–orbit coupling, which would split Bi 6p and Pt 5d."], "structure": {"cell": {"a": 5.558, "c": 26.889}, "sites": [["La", "3a", 0, 0, 0], ["La", "3a", 0, 0, 0.1299], ["La", "3a", 0, 0, 0.5169], ["Pt", "3a", 0, 0, 0.318], ["Pt", "3a", 0, 0, 0.8189], ["Pt", "9b", 0.1638, 0.8362, 0.4046], ["Pt", "9b", 0.1688, 0.8312, 0.9001], ["Bi", "3a", 0, 0, 0.6466]], "relaxed_in": "r²SCAN", "starting_structure": "a calculated one from the Alexandria database"}, "values": {"filled_shells": {"La 5d": {"electrons_per_atom": 2.2, "centre_eV": -3.46, "lower_mark_eV": -6.3, "upper_mark_eV": -0.6}, "La 4f": {"electrons_per_atom": 0.2, "centre_eV": -2.47, "lower_mark_eV": -5.0, "upper_mark_eV": -0.4}, "Pt 5d": {"electrons_per_atom": 8.9, "centre_eV": -3.45, "lower_mark_eV": -5.4, "upper_mark_eV": -1.5}, "Bi 6s": {"electrons_per_atom": 1.7, "centre_eV": -11.24, "lower_mark_eV": -12.0, "upper_mark_eV": -4.3}, "Bi 6p": {"electrons_per_atom": 3.1, "centre_eV": -3.53, "lower_mark_eV": -6.2, "upper_mark_eV": -0.5}}, "states_at_the_fermi_level_per_eV_per_atom": 0.49, "mean_states_per_eV_per_atom_in_ranges_from_the_fermi_level": {"−1.5 to 0 eV": 0.54, "−0.3 to 0 eV": 0.5, "0 to 0.3 eV": 0.66, "0 to 1.5 eV": 0.55}, "shares_at_the_fermi_level_percent": {"Pt 5d": 46, "La 5d": 18, "Bi 6p": 12, "La 4f": 3, "Bi 6s": 1, "the rest": 21}, "states_at_the_fermi_level_per_eV_per_atom_of_its_element": {"La 5d": 0.35, "La 4f": 0.062, "Pt 5d": 0.33, "Bi 6s": 0.03, "Bi 6p": 0.71}}, "ground_state": {"method": "r²SCAN", "program": "our DFT code", "energy_above_hull_meV_per_atom": 49, "magnetic_order": "none"}, "notes_on_the_results": {"notes": ["Within 1.5 eV of the Fermi level the density of states, per eV and atom and averaged over about 0.1 eV, is highest (0.83) at the upper end of that range. Within 1.5 eV of the Fermi level it is lowest (0.28) at +0.75 eV."]}, "run_times": {"this_property": ["Our DFT code, r²SCAN single point with density of states (12 atoms, 8×8×8 k-mesh, 14×14×14 k-mesh for the density of states): 64 s on 16 vCPUs (AMD EPYC)."]}}